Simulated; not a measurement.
{"formula": "BaAgIn3", "space_group": "Cmcm", "property": "orbital make-up of the electronic states", "method": {"name": "r²SCAN, with Löwdin's projections of the states", "program": "our DFT code", "known_error": "In our tests on 61 crystals, our DFT code and VASP agreed within 0.05 eV on a centre and 1 point on a share nine times in ten, but another choice of orbitals often changes a share by 10 to 60% of itself, and typically moves a centre by 0.1 eV, or by 0.3 for an early metal's d and 0.7 for a metal's p."}, "notes": ["Our DFT code projects the states on free atoms' orbitals, made orthogonal by Löwdin's method, and our own script averages over energy, so counts and shares are approximate.", "A shell's centre is the mean energy of the middle 80% of its filled states, over all its element's atoms, and its marks are the means around their 10% and 90% points. Its count includes its share of the bonds, so a formally empty shell has one too.", "Energies are from the Fermi level, and states are counted down to −12 eV, or −17 for Ba 5p, In 5s and In 5p. A shell may have gaps between its marks, so its centre is a mean and needn't be a level. Weight in a distant band can pull a mark far out, and the centre too.", "Densities of states are of both spins, and are converged to about 5%, except beside narrow peaks and in dips. Those at the Fermi level are averaged over about 0.1 eV, so beside a steep edge they take in its tail.", "The rest of the states lies in shells that aren't named, such as most elements' outer s, or in no orbital, as between the atoms. Most metals' empty p shells aren't projected on, so their neighbours' counts and shares take in part of that weight.", "The empty d shell of Ba is projected on for the shares, and not for the counts.", "The d shell of Ba is wide enough to take in part of the neighbours' states, so its weight at the Fermi level can be too high.", "These states are calculated without spin–orbit coupling, which would split Ba 5p and In 5p."], "values": {"filled_shells": {"Ba 5p": {"electrons_per_atom": 6.0, "centre_eV": -13.86, "lower_mark_eV": -14.0, "upper_mark_eV": -13.6}, "Ag 4d": {"electrons_per_atom": 9.8, "centre_eV": -5.05, "lower_mark_eV": -5.6, "upper_mark_eV": -4.3}, "In 5s": {"electrons_per_atom": 1.3, "centre_eV": -5.33, "lower_mark_eV": -8.1, "upper_mark_eV": -1.8}, "In 5p": {"electrons_per_atom": 2.3, "centre_eV": -2.5, "lower_mark_eV": -7.0, "upper_mark_eV": -0.4}}, "states_at_the_fermi_level_per_eV_per_atom": 0.42, "mean_states_per_eV_per_atom_in_ranges_from_the_fermi_level": {"−1.5 to 0 eV": 0.52, "−0.3 to 0 eV": 0.43, "0 to 0.3 eV": 0.38, "0 to 1.5 eV": 0.31}, "shares_at_the_fermi_level_percent": {"In 5p": 58, "Ba 5d": 24, "In 5s": 9, "Ag 4d": 2, "the rest": 7}, "states_at_the_fermi_level_per_eV_per_atom_of_its_element": {"Ba 5d": 0.52, "Ag 4d": 0.052, "In 5s": 0.06, "In 5p": 0.41}}, "structure": {"cell": {"a": 6.825, "b": 12.206, "c": 6.778}, "sites": [["Ba", "4c", 0, 0.2494, 0.25], ["Ag", "4c", 0, 0.8704, 0.25], ["In", "4c", 0, 0.6437, 0.25], ["In", "8e", 0.2441, 0, 0]], "relaxed_in": "r²SCAN", "starting_structure": "a calculated one from the Open Quantum Materials Database"}, "ground_state": {"method": "r²SCAN", "program": "our DFT code", "energy_above_hull_meV_per_atom": 0, "magnetic_order": "none"}, "notes_on_the_results": {"notes": ["Within 1.5 eV of the Fermi level the density of states, per eV and atom and averaged over about 0.1 eV, is highest (0.64) at −1.05 eV. It stays above half of that from −2.38 to +0.88 eV, which reaches beyond those 1.5 eV. Within 1.5 eV of the Fermi level it is lowest (0.15) at +1.20 eV."]}, "run_times": {"this_property": ["Our DFT code, r²SCAN single point with density of states, 2 runs (10 atoms, 6×6×6 k-mesh, 1,210-point k-mesh for the density of states): 35 to 38 s each on 16 vCPUs (AMD EPYC).", "Of these, the runs added for the analysis of the shells (methods run: r²SCAN) used 10 vCPU-minutes.", "Of these, the runs added for the analysis of the Fermi level (methods run: r²SCAN) used 9.3 vCPU-minutes.", "A calculation may also rest on runs that weren't added for it."]}}